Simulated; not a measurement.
{"formula": "Ti10BSb6", "space_group": "P-31m", "property": "Bader charges", "method": {"name": "r²SCAN, with Bader's analysis of the density", "program": "our DFT code", "known_error": "In our tests on over 100 crystals, our DFT code's and VASP's mean charges of an element differed by 0.01 e in the median, and by about 0.3 e at most, in perchlorates, where our DFT code's match a calculation with all the electrons."}, "notes": ["Sites are numbered by element in the order of the structure's list, and are given only where an element's atoms differ by 0.05 e or more.", "A Bader charge is not an oxidation state: in a salt it's usually smaller, and in an alloy it also counts how the atoms share the space.", "Our own script averages the atoms' charges, and gives any maximum of the density on a bond between two like atoms of a non-metal or metalloid to those atoms.", "Electrons between the atoms, as in an electride, count as an atom's unless the density has a maximum there.", "The values leave out spin–orbit coupling."], "structure": {"cell": {"a": 7.998, "c": 5.435}, "sites": [["Ti", "2c", "1/3", "2/3", 0], ["Ti", "2d", "1/3", "2/3", 0.5], ["Ti", "6k", 0.2336, 0, 0.2409], ["B", "1a", 0, 0, 0], ["Sb", "6k", 0.3935, 0, 0.746]], "relaxed_in": "r²SCAN", "starting_structure": "a calculated one from the Alexandria database"}, "values": {"mean_charges_e": {"Ti": 1.12, "B": -1.9, "Sb": -1.56}, "charges_of_unlike_sites_e": {"Ti1": 1.0, "Ti2": 1.0, "Ti3": 1.21}, "mean_basin_volumes_Å3": {"Ti": 11.9, "B": 15.9, "Sb": 27.7}}, "ground_state": {"method": "r²SCAN", "program": "our DFT code", "energy_above_hull_meV_per_atom": 0, "magnetic_order": "none"}, "run_times": {"this_property": ["Our DFT code, r²SCAN single point with Bader charges (17 atoms, 324 k-points): 16 s on 16 vCPUs (AMD EPYC)."]}}